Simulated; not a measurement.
{"formula": "Ni3Sb4O6F6", "space_group": "I-43m", "property": "infrared spectrum", "method": {"name": "r²SCAN+U (U = 2.4 eV on Ni), from the harmonic vibrations at Γ and the Born charges, with those charges from Berry phases, and with the electronic permittivity in HSE06", "program": "dft", "known_error": "In our tests of r²SCAN on 200 measured infrared and Raman lines of 41 crystals, half of the frequencies were within 1.6% and nine in ten within 7%, soft ones worst, but no intensity was compared with a measurement; none of those tests was on a magnet."}, "notes": ["The lines are at their harmonic, transverse frequencies, and a negative one is imaginary. Stability away from Γ wasn't calculated. Intensities are areas, averaged over directions and for a mole of the formula as it's written. A relative one has the largest as 100, and is null where symmetry forbids the line. Only the main shares of the kinetic energy are given. A line with no motion named may still stretch bonds.", "The values leave out spin–orbit coupling.", "The remaining notes are on the crystal's structure and ground state.", "In our tests on oxides of divalent Mn or Ni, the gap in r²SCAN with a U was mostly too narrow, by up to 1.8 eV.", "r²SCAN+U can choose the wrong magnetic order, or give one to a crystal that really has none."], "caution": "Some of these results are doubtful; see the notes after them.", "values": {"infrared_active_lines": 9, "strongest_line_cm-1": 721, "its_intensity_km_per_mol": 3484, "total_intensity_km_per_mol": 8734, "highest_polar_longitudinal_frequency_cm-1": 775, "lines": [{"frequency_cm-1": -10, "symmetry": "T1", "relative_intensity": null, "raman_active": false, "kinetic_energy": "F 53%, Sb 33%"}, {"frequency_cm-1": 109, "symmetry": "T1", "relative_intensity": null, "raman_active": false, "kinetic_energy": "Sb 58%, F 36%"}, {"frequency_cm-1": 110, "symmetry": "T2", "relative_intensity": 21, "raman_active": true, "kinetic_energy": "F 39%, Sb 36%, Ni 23%"}, {"frequency_cm-1": 157, "symmetry": "T1", "relative_intensity": null, "raman_active": false, "kinetic_energy": "F 94%"}, {"frequency_cm-1": 166, "symmetry": "T2", "relative_intensity": 3, "raman_active": true, "kinetic_energy": "Sb 56%, F 23%, Ni 15%"}, {"frequency_cm-1": 176, "symmetry": "T2", "relative_intensity": 10, "raman_active": true, "kinetic_energy": "F 48%, Ni 46%"}, {"frequency_cm-1": 184, "symmetry": "T2", "relative_intensity": 0, "raman_active": true, "kinetic_energy": "F 76%"}, {"frequency_cm-1": 185, "symmetry": "E", "relative_intensity": null, "raman_active": true, "kinetic_energy": "Sb 94%"}, {"frequency_cm-1": 204, "symmetry": "T1", "relative_intensity": null, "raman_active": false, "kinetic_energy": "O 78%"}, {"frequency_cm-1": 251, "symmetry": "A1", "relative_intensity": null, "raman_active": true, "kinetic_energy": "Sb 100%"}, {"frequency_cm-1": 275, "symmetry": "T2", "relative_intensity": 25, "raman_active": true, "kinetic_energy": "Ni 53%, O 27%"}, {"frequency_cm-1": 280, "symmetry": "T1", "relative_intensity": null, "raman_active": false, "kinetic_energy": "Ni 81%"}, {"frequency_cm-1": 301, "symmetry": "T2", "relative_intensity": 14, "raman_active": true, "kinetic_energy": "O 55%, Sb 29%"}, {"frequency_cm-1": 357, "symmetry": "A2", "relative_intensity": null, "raman_active": false, "kinetic_energy": "F 100%"}, {"frequency_cm-1": 387, "symmetry": "E", "relative_intensity": null, "raman_active": true, "kinetic_energy": "F 56%, O 40%"}, {"frequency_cm-1": 418, "symmetry": "T2", "relative_intensity": 33, "raman_active": true, "kinetic_energy": "F 83%, Ni 16%"}, {"frequency_cm-1": 500, "symmetry": "T2", "relative_intensity": 44, "raman_active": true, "kinetic_energy": "O 90%", "motion": "stretches Ni–O"}, {"frequency_cm-1": 524, "symmetry": "E", "relative_intensity": null, "raman_active": true, "kinetic_energy": "O 53%, F 44%"}, {"frequency_cm-1": 572, "symmetry": "A1", "relative_intensity": null, "raman_active": true, "kinetic_energy": "O 100%", "motion": "stretches Ni–O"}, {"frequency_cm-1": 590, "symmetry": "T1", "relative_intensity": null, "raman_active": false, "kinetic_energy": "O 95%", "motion": "stretches Sb–O"}, {"frequency_cm-1": 721, "symmetry": "T2", "relative_intensity": 100, "raman_active": true, "kinetic_energy": "O 94%", "motion": "stretches Sb–O"}]}, "structure": {"cell": {"a": 8.103}, "sites": [["Ni", "6b", 0, 0.5, 0.5], ["Sb", "8c", 0.1622, 0.1622, 0.1622], ["O", "12e", 0.251, 0, 0], ["F", "12d", 0.25, 0.5, 0]], "relaxed_in": "r²SCAN+U (U = 2.4 eV on Ni)", "starting_structure": "a measured one from the Crystallography Open Database"}, "ground_state": {"method": "r²SCAN+U", "program": "dft", "energy_above_hull_meV_per_atom": 0, "magnetic_order": "antiferromagnetic"}, "notes_on_the_results": {"notes": ["The field's k-mesh was a little too coarse. So HSE06's response is corrected by half of the change that PBEsol+U shows from that mesh to a converged one, since HSE06's electronic permittivity changed by about that share in our tests. Uncorrected, the mean electronic permittivity is 3.40. In our tests HSE06's electronic permittivity was 5% below the measured one in MnO, and 7 to 25% below PBEsol+U's in four oxides.", "By symmetry, the optical modes are 2A1 + 3E, seen in Raman spectra alone; 9T2, seen in both Raman and infrared spectra; and A2 + 6T1, seen in neither.", "The Born charges, as means over directions and each element's atoms, are 2.27 for Ni, 3.30 for Sb, −1.92 for O and −1.42 for F. A flat surface's strongest phonon polariton, at which the permittivity is −1, lies at 762 cm⁻¹.", "The lowest vibration at Γ, at 10i cm⁻¹, is too near zero to tell whether the crystal would distort."]}, "run_times": {"this_property": ["r²SCAN+U finite-difference Γ-point phonons with their ground state (38 atoms, 3×3×3 k-mesh, spin-polarised): 20 min on 16 vCPUs (AMD EPYC).", "r²SCAN+U single point with Berry-phase polarisation, 10 runs (38 atoms, 3×3×3 k-mesh, spin-polarised): 90 s to 4.2 min each on 16 vCPUs (AMD EPYC), summing to 31 min.", "HSE06 single point (38 atoms, 4 k-points, spin-polarised): 2.4 min on 16 vCPUs (AMD EPYC).", "HSE06 DFPT permittivity and Born charges with their ground state (38 atoms, 4 k-points, spin-polarised): 9.7 min on 32 vCPUs (AMD EPYC).", "PBEsol+U single point (38 atoms, 3×3×3 k-mesh, spin-polarised): 36 s on 4 vCPUs (AMD EPYC).", "PBEsol+U single point (38 atoms, 5×5×5 k-mesh, spin-polarised): 26 s on 16 vCPUs (AMD EPYC).", "PBEsol+U single point with band energies, 2 runs (38 atoms, 5×5×5 k-mesh, spin-polarised): 52 s (bands at 15 k-points) and 65 s (bands at 26 k-points) on 16 vCPUs (AMD EPYC).", "PBEsol+U DFPT permittivity and Born charges with their ground state, 2 runs (38 atoms, spin-polarised): 65 s (4 k-points) and 5.1 min (3×3×3 k-mesh, 4×4×4 k-mesh for the field's response in a reduced basis) on 16 vCPUs (AMD EPYC).", "Together these used 22 vCPU-hours."]}}